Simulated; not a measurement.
{"formula": "CoRuP", "space_group": "Pnma", "property": "electric field gradients and quadrupole couplings", "method": {"name": "r²SCAN", "program": "dft", "known_error": "In our tests on 74 crystals, none a known magnet or with a U, 83 quadrupole couplings lay typically 10% from the measured ones, but small ones can be far off, and in four salts with nearly degenerate d orbitals Fe's Mössbauer splittings were mostly 1.6 to 3 times too large."}, "notes": ["The gradients are for atoms at rest. Vzz is the tensor's principal value of largest size. A coupling is the size of eQVzz/h, for the isotope's tabulated quadrupole moment Q (Stone, IAEA, INDC(NDS)-0833, 2021).", "The gradients are those of the magnetic state, whose order, uneven filling of the orbitals or slight distortion can give a site a gradient or an asymmetry that the structure's symmetry forbids. Where it makes a site's atoms differ, the largest is given. An NQR line leaves out the hyperfine field of that order, which would split it.", "The remaining notes are on the crystal's structure and ground state.", "r²SCAN can give a metal moments that are too large, or that the real one lacks, and can choose the wrong order."], "caution": "Some of these results are doubtful; see the notes after them.", "structure": {"cell": {"a": 5.715, "b": 3.673, "c": 6.63}, "sites": [["Co", "4c", 0.1384, 0.25, 0.0662], ["Ru", "4c", 0.0268, 0.25, 0.6653], ["P", "4c", 0.26, 0.25, 0.3799]], "relaxed_in": "r²SCAN", "starting_structure": "a guess, made by putting other elements into another crystal's structure, and relaxing or resizing it with learned potentials"}, "values": {"sites": {"Co": {"Vzz_1e21_V_per_m2": -0.8, "asymmetry": 0.07, "Vzz_axis": "at 19° to its shortest bond (to P)", "isotope": "59Co", "quadrupole_coupling_size_MHz": 8.14, "highest_NQR_line_MHz": 1.74}, "Ru": {"Vzz_1e21_V_per_m2": -4.41, "asymmetry": 0.79, "isotope": "101Ru", "quadrupole_coupling_size_MHz": 49.1, "highest_NQR_line_MHz": 13.4}, "P": {"Vzz_1e21_V_per_m2": 1.59, "asymmetry": 0.52}}}, "ground_state": {"method": "r²SCAN", "program": "dft", "energy_above_hull_meV_per_atom": 0, "magnetic_order": "ferromagnetic"}, "notes_on_the_results": {"notes": ["Among the atoms of Co, Vzz lies along 2 different directions.", "By Löwdin's projections, Co's d orbitals hold 7.95 electrons, and dxy + dx²−y² − (dxz + dyz)/2 − dz² is −0.01, with z along the axis of Vzz. These counts move charge from anions to cations, so they compare only between sites with like neighbours, and to about 0.03 electron. A positive imbalance makes Vzz more positive, but uneven p orbitals, which aren't counted, often outweigh it.", "At Ru and P, a coarser mesh of k-points may change the gradient by up to a quarter, or by 0.04 × 10²¹ V/m² where it is small."]}, "run_times": {"this_property": ["r²SCAN single point with electric field gradients, 2 runs (12 atoms, spin-polarised): 42 s (660 k-points) and 78 s (1,344 k-points) on 16 vCPUs (AMD EPYC).", "r²SCAN single point (12 atoms, 660 k-points, spin-polarised): 53 s on 16 vCPUs (AMD EPYC).", "Together these used 46 vCPU-minutes."]}}